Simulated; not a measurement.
{"formula": "MnFeB", "space_group": "Pnma", "property": "Bader charges", "method": {"name": "r²SCAN, with Bader's analysis of the density", "program": "our DFT code", "known_error": "In our tests on over 100 crystals, our DFT code's and VASP's mean charges of an element differed by 0.01 e in the median, and by about 0.3 e at most, in perchlorates, where our DFT code's match a calculation with all the electrons."}, "notes": ["A Bader charge is not an oxidation state: in a salt it's usually smaller, and in an alloy it also counts how the atoms share the space.", "Our own script averages the atoms' charges, and gives any maximum of the density on a bond between two like atoms of a non-metal or metalloid to those atoms.", "Electrons between the atoms, as in an electride, count as an atom's unless the density has a maximum there.", "The remaining notes are on the crystal's structure and ground state.", "r²SCAN puts the magnetic metals Cr, Fe and Co too low in energy beside many of their compounds, so one that has been made can seem unstable, most of all where that element is among its competing phases.", "r²SCAN can give a metal moments that are too large, or that the real one lacks, and can choose the wrong order."], "structure": {"cell": {"a": 5.67, "b": 2.96, "c": 6.812}, "sites": [["Mn", "4c", 0.026, 0.25, 0.1699], ["Fe", "4c", 0.1457, 0.25, 0.5577], ["B", "4c", 0.2677, 0.25, 0.8589]], "relaxed_in": "r²SCAN", "starting_structure": "a calculated one from the Open Quantum Materials Database"}, "values": {"mean_charges_e": {"Mn": 0.7, "Fe": 0.13, "B": -0.83}, "mean_basin_volumes_Å3": {"Mn": 9.6, "Fe": 9.9, "B": 9.1}}, "ground_state": {"method": "r²SCAN", "program": "our DFT code", "energy_above_hull_meV_per_atom": 43, "magnetic_order": "ferromagnetic"}, "run_times": {"this_property": ["Our DFT code, r²SCAN single point with Bader charges (12 atoms, 720 k-points, spin-polarised): 48 s on 16 vCPUs (AMD EPYC)."]}}